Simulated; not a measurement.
{"formula": "Ca3As2P", "space_group": "P-62m", "property": "infrared spectrum", "method": {"name": "r²SCAN+rVV10, from the harmonic vibrations at Γ and the Born charges, with the response to a field in r²SCAN", "program": "dft", "known_error": "In our tests of r²SCAN on 200 measured infrared and Raman lines of 41 crystals, half of the frequencies were within 1.6% and nine in ten within 7%, soft ones worst, but no intensity was compared with a measurement."}, "notes": ["By symmetry, the optical modes are 4A1′ + 5E″, seen in Raman spectra alone; 3A2″, seen in infrared spectra alone; 6E′, seen in both Raman and infrared spectra; and A1″ + 3A2′, seen in neither.", "Only a few kinds of bond are examined in naming a mode's motion, so it may also stretch others.", "The lines are at their harmonic, transverse frequencies. Stability away from Γ wasn't calculated. Intensities are areas, averaged over directions and for a mole of the formula as it's written. A relative one has the largest as 100, and is null where symmetry forbids the line. Brackets give the direction of the field that is absorbed. Only the main shares of the kinetic energy are given."], "caution": "Some of these results are doubtful; see the notes after them.", "structure": {"cell": {"a": 7.751, "c": 5.824}, "sites": [["Ca", "3f", 0.3063, 0, 0], ["Ca", "3g", 0.6519, 0, 0.5], ["As", "4h", "1/3", "2/3", 0.2181], ["P", "2e", 0, 0, 0.3051]], "relaxed_in": "r²SCAN+rVV10", "starting_structure": "a calculated one, made by putting other elements into a structure from the Materials Project or the Crystallography Open Database and relaxing it with the learned potential PET-OMat"}, "values": {"infrared_active_lines": 9, "strongest_line_cm-1": null}, "ground_state": {"method": "r²SCAN+rVV10", "program": "dft", "energy_above_hull_meV_per_atom": 0, "magnetic_order": "none"}, "notes_on_the_results": {"notes": ["In r²SCAN+rVV10 the gap is only 0.13 eV, under the 0.3 eV that we ask of an infrared spectrum. So the spectrum's numbers are only as calculated, and none but the number of lines counts as a value.", "The Born charges, as means over directions and each element's atoms, are 2.06 for Ca, −2.03 for As and −2.12 for P.", "The remaining notes are on the crystal's structure and ground state.", "In r²SCAN+rVV10, a gap as narrow as this crystal's is often half the real one, or less."]}, "run_times": {"this_property": ["r²SCAN+rVV10 finite-difference Γ-point phonons with their ground state (12 atoms, 96 k-points): 50 s on 16 vCPUs (AMD EPYC).", "r²SCAN DFPT permittivity and Born charges with their ground state (12 atoms, 96 k-points, 1,400-point k-mesh for the density and further k-points of its own for the field's response): 3.0 min on 16 vCPUs (AMD EPYC).", "Together these used 61 vCPU-minutes."]}}